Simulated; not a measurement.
{"formula": "LaAg(IO3)4", "space_group": "Cc", "property": "orbital make-up of the electronic states", "method": {"name": "r²SCAN+rVV10, with Löwdin's projections of the states", "program": "our DFT code", "known_error": "In our tests on 61 crystals, our DFT code and VASP agreed within 0.05 eV on a centre and 1 point on a share nine times in ten, but another choice of orbitals often changes a share by 10 to 60% of itself, and typically moves a centre by 0.1 eV, or by 0.3 for an early metal's d and 0.7 for a metal's p."}, "notes": ["Our DFT code projects the states on free atoms' orbitals, made orthogonal by Löwdin's method, and our own script averages over energy, so counts and shares are approximate.", "A shell's centre is the mean energy of the middle 80% of its filled states, over all its element's atoms, and its marks are the means around their 10% and 90% points. Its count includes its share of the bonds, so a formally empty shell has one too.", "What a shell has below the lowest energy that is counted, as in the 2s bands of N, O and F, is left out, so its count can be short.", "Energies are from the valence-band top, and states are counted down to −12 eV. A shell may have gaps between its marks, so its centre is a mean and needn't be a level. Weight in a distant band can pull a mark far out, and the centre too.", "The shares of the highest filled and the lowest empty state are means over any states that are degenerate with them. Those within 0.3 eV can differ, since a flatter band nearby can outweigh that state.", "The rest of the states lies in shells that aren't named, such as most elements' outer s, or in no orbital, as between the atoms. Most metals' empty p shells aren't projected on, so their neighbours' counts and shares take in part of that weight.", "The d shell of La is wide enough to take in part of the neighbours' states, so its weight in the filled states can be too high.", "The f shell of La is empty in the free atom, so its count is mixed in from other states, and its weight in the filled states depends much on the projection.", "These states are calculated without spin–orbit coupling, which would split I 5p.", "The remaining notes are on the crystal's structure and ground state.", "r²SCAN+rVV10 puts Cu's and Ag's filled d levels too high, so such a compound's gap is typically 0.8 to 1.5 eV too narrow, and can close.", "With spin–orbit coupling a gap in r²SCAN+rVV10 is usually too narrow, so it needn't be nearer the real one than the gap without."], "caution": "The crystal's structure or ground state is in some doubt; see the notes after the results.", "structure": {"cell": {"a": 31.651, "b": 5.591, "c": 12.917, "beta": 90.44}, "sites": [["Ag", "4a", 0.0014, 0.2129, -0.0016], ["Ag", "4a", 0.0739, 0.2582, 0.4135], ["La", "4a", 0.1174, 0.2975, 0.1169], ["La", "4a", 0.4096, 0.1922, 0.1184], ["I", "4a", 0.0298, 0.2377, 0.6604], ["I", "4a", 0.1366, 0.1952, 0.8257], ["I", "4a", 0.1946, 0.2395, 0.5203], ["I", "4a", 0.2334, 0.3074, 0.2518], ["I", "4a", 0.2925, 0.1821, 0.9867], ["I", "4a", 0.3318, 0.2596, 0.7221], ["I", "4a", 0.3918, 0.2962, 0.4084], ["I", "4a", 0.4733, 0.2028, 0.8221], ["O", "4a", 0.0097, 0.0476, 0.3135], ["O", "4a", 0.0131, 0.493, 0.8675], ["O", "4a", 0.052, 0.4592, 0.5707], ["O", "4a", 0.0582, 0.0159, 0.1079], ["O", "4a", 0.1004, 0.3801, 0.7473], ["O", "4a", 0.1034, 0.1705, 0.9389], ["O", "4a", 0.1189, 0.098, 0.2825], ["O", "4a", 0.1492, 0.4297, 0.4855], ["O", "4a", 0.1676, 0.0564, 0.6157], ["O", "4a", 0.1872, 0.4421, 0.1886], ["O", "4a", 0.1916, 0.0362, 0.4104], ["O", "4a", 0.234, 0.4883, 0.3675], ["O", "4a", 0.2561, 0.0174, 0.0684], ["O", "4a", 0.2731, 0.4581, 0.1748], ["O", "4a", 0.2903, 0.0049, 0.8699], ["O", "4a", 0.3357, 0.4451, 0.8375], ["O", "4a", 0.3409, 0.0569, 0.0426], ["O", "4a", 0.3608, 0.4433, 0.6311], ["O", "4a", 0.3751, 0.0528, 0.7544], ["O", "4a", 0.4109, 0.4305, 0.9652], ["O", "4a", 0.4236, 0.3356, 0.293], ["O", "4a", 0.4284, 0.0956, 0.4769], ["O", "4a", 0.4696, 0.1035, 0.6872], ["O", "4a", 0.4824, 0.3402, 0.0849]], "relaxed_in": "r²SCAN+rVV10", "starting_structure": "a calculated one from the Materials Project"}, "values": {"filled_shells": {"Ag 4d": {"electrons_per_atom": 9.9, "centre_eV": -1.11, "lower_mark_eV": -2.8, "upper_mark_eV": -0.2}, "La 5d": {"electrons_per_atom": 1.1, "centre_eV": -4.17, "lower_mark_eV": -6.9, "upper_mark_eV": -2.1}, "La 4f": {"electrons_per_atom": 0.2, "centre_eV": -2.99, "lower_mark_eV": -6.2, "upper_mark_eV": -1.5}, "I 5p": {"electrons_per_atom": 2.2, "centre_eV": -5.85, "lower_mark_eV": -7.2, "upper_mark_eV": -3.0}, "O 2p": {"electrons_per_atom": 4.8, "centre_eV": -3.16, "lower_mark_eV": -6.3, "upper_mark_eV": -1.5}}, "shares_within_0.3_eV_of_the_valence_band_top_percent": {"Ag 4d": 63, "O 2p": 31, "I 5p": 2, "the rest": 4}, "shares_within_0.3_eV_of_the_conduction_band_bottom_percent": {"I 5p": 51, "O 2p": 29, "La 5d": 2, "La 4f": 1, "Ag 4d": 1, "the rest": 16}, "shares_of_the_highest_filled_state_percent": {"Ag 4d": 62, "O 2p": 33, "I 5p": 1, "the rest": 3}, "shares_of_the_lowest_empty_state_percent": {"I 5p": 50, "O 2p": 29, "La 4f": 2, "La 5d": 1, "the rest": 19}}, "ground_state": {"method": "r²SCAN+rVV10", "program": "our DFT code", "energy_above_hull_meV_per_atom": 7, "magnetic_order": "none"}, "notes_on_the_results": {"notes": ["The remaining notes are on the crystal's structure and ground state.", "The ground state's band edges weren't searched for again with spin–orbit coupling, so its gap with that may be too wide."]}, "run_times": {"this_property": ["Our DFT code, r²SCAN+rVV10 single point with density of states (72 atoms, 75 k-points, 500-point k-mesh for the density of states): 57 min on 16 vCPUs (Intel Xeon)."]}}